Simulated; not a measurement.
{"formula": "Sr2Zn2Al", "space_group": "C2/m", "property": "plasma frequency and Fermi velocity", "method": {"name": "r²SCAN", "program": "The DFT code and BoltzTraP2 26.3.1", "known_error": "In our tests on 28 metals, its plasma frequencies missed the measured ones by 13% in the median and were mostly too high, most of all in the magnets Fe and FeSn, at 1.7 and 2.6 times the measured."}, "notes": ["BoltzTraP2 interpolated the bands from 4838 irreducible k-points. The sums over the Fermi surface are at 300 K, without spin–orbit coupling. The plasma frequency is Drude's, unscreened. All electrons are taken to have one mean free path λ, which isn't calculated. Correlations that make electrons heavier are left out.", "These are the figures of the magnetic order that is given, and can change much with that order."], "caution": "The crystal's structure or ground state is in some doubt; see the notes after the results.", "structure": {"cell": {"a": 11.48, "b": 4.665, "c": 11.512, "beta": 118.4}, "sites": [["Sr", "4i", 0.0145, 0, 0.3396], ["Sr", "4i", 0.202, 0, 0.1137], ["Zn", "4i", 0.3495, 0, 0.4408], ["Zn", "4i", 0.4933, 0, 0.8847], ["Al", "4i", 0.274, 0, 0.6474]], "relaxed_in": "r²SCAN", "starting_structure": "a calculated one from the Alexandria database"}, "values": {"plasma_frequency_eV": 3.18, "rms_fermi_velocity_1e5_m_per_s": 4.37, "resistivity_times_mean_free_path_1e-16_ohm_m2": 22.5, "lowest_plasma_frequency_eV": 2.12, "highest_plasma_frequency_eV": 3.98, "resistivity_times_mean_free_path_along_best_axis_1e-16_ohm_m2": 14.7, "resistivity_times_mean_free_path_along_worst_axis_1e-16_ohm_m2": 44.6, "spin_polarisation_of_current_percent": 4}, "ground_state": {"method": "r²SCAN", "program": "dft", "energy_above_hull_meV_per_atom": 17, "magnetic_order": "ferromagnetic", "kind_of_order_is_decided_in_this_method": false}, "notes_on_the_results": {"notes": ["The plasma frequency is 3.98 eV along b, 3.16 at 17° from the normal to the ab plane and 2.12 at 17° from a, with a root mean square of 3.18.", "The resistivity times λ is 14.7 × 10⁻¹⁶ Ω m² along b, 23.3 at 10° from [101] and 44.6 at 11° from [10−1], with a harmonic mean of 22.5.", "The mean plasma frequency is 2.29 eV for the majority spin and 2.20 eV for the minority spin, which add in squares. In these sums the two spins have 0.28 and 0.27 states per eV and atom, with root-mean-square velocities of 4.40 and 4.33 × 10⁵ m/s. With one relaxation time, the current's spin polarisation is 4%, in favour of the majority spin.", "The remaining notes are on the crystal's structure and ground state.", "The crystal lies 17 meV per atom above another structure of this formula, one from Alexandria in space group Immm.", "The magnetic order is undecided, since a rougher run with opposed spins, which are slight within the atomic spheres, ended near or below parallel spins and wasn't followed up. DFT often gives a metal weak moments that the real one lacks, so this one's may not be real."]}, "run_times": {"this_property": ["r²SCAN single point with band energies, 13 runs (10 atoms, 450 k-points, spin-polarised): from 35 s (bands at 614 k-points) to 89 s (bands at 1,209 k-points) on 16 vCPUs (AMD EPYC), summing to 12 min.", "BoltzTraP2, band interpolation and Boltzmann transport, 4 runs (10 atoms, 12 bands): from 4 s (82 irreducible k-points) to 16 s (1,639 irreducible k-points) on 4 vCPUs, summing to 31 s.", "BoltzTraP2, band interpolation and Boltzmann transport (10 atoms, 12 bands, 4,838 irreducible k-points): 54 s on 32 vCPUs (Intel Xeon).", "Together these used 3.8 vCPU-hours."]}}